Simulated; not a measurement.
{"formula": "MnPd4In", "space_group": "C2/m", "property": "magnetocrystalline anisotropy and orbital moments", "method": {"name": "r²SCAN with spin–orbit coupling, in the projected form, by second variation, summed by tetrahedra", "program": "dft", "known_error": "On 20 ferromagnetic metals in our tests, given their measured structures and orders, it had the measured easy direction for 16 and the anisotropy constant within a factor of two for 10, but another order can reverse its sign. r²SCAN has no unique form for spins that can tilt. On 60 random magnets with small cells, in the DFT code but with smearing, older PAW data and coarser k-meshes, the spin–orbit part in its multicollinear form, which we trust less, differed from the projected form's by a median of 21%, and had the other sign for 6. In the projected form, second variation came within 10% of self-consistent runs for 56 of the 58 of those that had both."}, "notes": ["The anisotropy is for 0 K, and includes the dipolar energy. We haven't tested the orbital moments against measurements.", "An element's sites are numbered as they come in the structure.", "The remaining notes are on the crystal's structure and ground state.", "r²SCAN can give a metal moments that are too large, or that the real one lacks, and can choose the wrong order."], "structure": {"cell": {"a": 9.085, "b": 3.754, "c": 5.826, "beta": 108.78}, "sites": [["Mn", "2a", 0, 0, 0], ["Pd", "4i", 0.3349, 0, 0.1626], ["Pd", "4i", 0.339, 0, 0.6748], ["In", "2c", 0, 0, 0.5]], "relaxed_in": "r²SCAN", "starting_structure": "a calculated one from the Alexandria database"}, "values": {"anisotropy_constant_MJ_per_m3": 0.025, "anisotropy_energy_meV_per_magnetic_atom": 0.015, "easy_axis": "[1 0 0.38]", "hard_axis": "[0.05 0 1]", "direction_is_clear_of_the_k_point_error": false, "orbital_moments_μB": {"spins along [1 0 0.38]": {"Mn": 0.015, "Pd1": 0.002, "Pd2": 0.01}, "spins along b": {"Mn": 0.015, "Pd1": 0.007, "Pd2": 0.013}}}, "ground_state": {"method": "r²SCAN", "program": "dft", "energy_above_hull_meV_per_atom": 52, "magnetic_order": "antiferromagnetic"}, "notes_on_the_results": {"notes": ["In the calculated order, spins are parallel out to 3.75 Å, and opposed in all of the Mn–Mn pairs at 4.92 Å and in none at 5.83 Å. The real crystal's pattern can be another.", "Spin–orbit coupling is added to the collinear state by second variation. In r²SCAN the spin moments within atomic spheres are Mn ±4.17, Pd1 ±0.06, Pd2 ±0.12 μB.", "The easiest direction comes out as [1 0 0.38]. Spins along b cost 0.0147 meV per magnetic atom more, and along [0.05 0 1], the hardest, 0.0516. The barrier between the first two is K = 0.0250 MJ/m³, to within about 0.0197 from the k-points and how they are summed. K is too near its error, so which direction is easier isn't settled.", "In meV per magnetic atom, the energy along b less that along [1 0 0.38] is made of +0.115 from spin–orbit coupling in second variation with smearing, −0.001 from removing the smearing and −0.099 from the dipolar fields between the atoms (without a sample's shape). Half the change in each element's spin–orbit energy is Mn +0.012, Pd +0.111, In −0.012. That splits what two elements cause together equally between them, and would add up to the first part if second order were exact.", "Orbital moments are means over a site's atoms, projected on orthogonalised (Löwdin) atomic orbitals, in second variation, and positive where parallel to the atom's spin.", "The dipolar part is summed over the spin density of the run without spin–orbit coupling. It leaves out each atom's field on itself, taking an atom to be all the points that lie nearest to it. With touching spheres as the atoms, it would be −0.098 meV per magnetic atom, in place of −0.099.", "In its projected form, r²SCAN sees the spin density only along the direction that is being tested, so a tilt of the spins away from that direction has no exchange field.", "The finest k-mesh has 2,016 points. The directions' energies are summed on it by tetrahedra, which have no smearing but converge more slowly with the k-mesh. The density, the spin and orbital moments and the elements' shares have a Gaussian smearing of 0.1 eV. The PAW data and the cutoff, of 528 eV, are the defaults of the DFT code."]}, "run_times": {"this_property": ["r²SCAN single point (12 atoms, 252 k-points, spin-polarised): 29 s on 8 vCPUs (Intel Xeon).", "NumPy and SciPy, dipolar sum over the spin density: 4 s on 8 vCPUs (Intel Xeon).", "r²SCAN single point with force-theorem magnetic anisotropy, continued from the converged state (12 atoms, 252 k-points, 2,016-point k-mesh for the non-self-consistent bands, spin-polarised): 11 min on 8 vCPUs (Intel Xeon).", "Together these used 92 vCPU-minutes."]}}